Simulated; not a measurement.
{"formula": "Na2TlSbCl6", "space_group": "R3", "property": "spin–orbit splittings at the band edges", "method": {"name": "r²SCAN with spin–orbit coupling", "program": "dft", "known_error": "In our tests on 11 semiconductors with no atom heavier than tellurium, r²SCAN's split-off energies were typically 5% under the measured ones (in Carrier and Wei, arXiv:cond-mat/0403409), while its gaps are usually too narrow, and its spin splittings have had only one test against measurement (Sakano et al., arXiv:1205.3005)."}, "notes": ["The bands, and so the gap, were made self-consistent with spin–orbit coupling, with no atom moved.", "Coordinates of k are in the reciprocal axes of the conventional cell.", "The remaining notes are on the crystal's structure and ground state.", "Without spin–orbit coupling, the gap in r²SCAN+rVV10 of a halide of Tl or Pb is typically about 10% too narrow.", "With spin–orbit coupling a gap in r²SCAN+rVV10 is usually too narrow, so it needn't be nearer the real one than the gap without."], "structure": {"cell": {"a": 7.143, "c": 18.9}, "sites": [["Na", "3a", 0, 0, 0], ["Na", "3a", 0, 0, 0.4785], ["Tl", "3a", 0, 0, 0.1998], ["Sb", "3a", 0, 0, 0.6767], ["Cl", "9b", 0.0104, 0.3426, 0.7476], ["Cl", "9b", 0.0278, 0.6027, 0.2552]], "relaxed_in": "r²SCAN+rVV10", "starting_structure": "a calculated one from the Alexandria database"}, "values": {"r²SCAN_gap_without_the_coupling_eV": 3.57, "r²SCAN_gap_with_the_coupling_eV": 3.2, "valence_top_at": "Γ", "conduction_bottom_at": "near k = (0.19, −0.08, 0.11)", "valence_spin_splitting_meV": 0, "valence_spin_splitting_coefficient_α_eV_Å": 0.07, "conduction_spin_splitting_meV": 150, "conduction_spin_splitting_coefficient_α_eV_Å": 0.54}, "ground_state": {"method": "r²SCAN+rVV10", "program": "dft", "energy_above_hull_meV_per_atom": 40, "magnetic_order": "none"}, "notes_on_the_results": {"notes": ["Without the coupling, neither edge is a threefold level that lies clear of the other bands, so no split-off energy is given.", "Spins at the valence edge: the band's two branches lie within 1 meV of each other. Near Γ they part by 2αk, with a linear coefficient α of 0.07 eV Å across [0 0 1] and next to nothing along it. The spins circle round the point at right angles to k, in Rashba's pattern. Their component along any one axis makes up at most 50% of their squared length, with each direction of k weighted by its splitting squared. Rashba's pattern makes up 90% of the spins' squared length, with the same weights.", "Spins at the conduction edge: the band's two branches lie 151 meV apart. The edge lies 0.176 Å⁻¹ from Γ, where time reversal makes them meet, and 45 meV lower than the band there. Near Γ they part by 2αk, with a linear coefficient α of 0.54 eV Å across [0 0 1] and 0.39 along it. The spins point towards the point or away from it, in a radial pattern. Their component along any one axis makes up at most 88% of their squared length, with each direction of k weighted by its splitting squared. But the spin–orbit field that splits the branches keeps less to one axis than the spins do, since they follow it more fully along some axes than along others. The field's share, which is the largest α² over the sum of α² along α's three principal axes, is 39%, and counts as the overall share. Rashba's pattern makes up 2% of the spins' squared length, with the same weights."]}, "run_times": {"this_property": ["r²SCAN single point, 2 runs (10 atoms): 6 s (50 k-points) and 11 s (162 k-points) on 4 vCPUs (AMD EPYC).", "r²SCAN single point with band energies, 3 runs (10 atoms, 50 k-points): from 7 s (bands at 15 k-points) to 21 s (bands at 41 k-points) on 4 vCPUs, summing to 40 s.", "r²SCAN+SOC single point with band energies (10 atoms, 50 k-points, with a search for the band edges over many further k-points): 44 s on 16 vCPUs (Intel Xeon).", "Together these used 16 vCPU-minutes."]}}